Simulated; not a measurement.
{"formula": "Ca6AgGa5", "space_group": "Cmmm", "property": "electric field gradients and quadrupole couplings", "method": {"name": "r²SCAN", "program": "dft", "known_error": "In our tests on 74 crystals, 83 quadrupole couplings of various elements lay typically 10% from the measured ones, and within 25% four times in five, though small ones can be far off."}, "caution": "Some of these results are doubtful; see the notes after them.", "structure": {"cell": {"a": 5.159, "b": 15.504, "c": 7.326}, "sites": [["Ca", "4k", 0, 0, 0.2514], ["Ca", "8n", 0, 0.3337, 0.2516], ["Ag", "2b", 0.5, 0, 0], ["Ga", "2c", 0.5, 0, 0.5], ["Ga", "4i", 0, 0.1692, 0], ["Ga", "4j", 0, 0.1675, 0.5]], "relaxed_in": "r²SCAN", "starting_structure": "a calculated one from the Alexandria database"}, "values": {"sites": null}, "ground_state": {"method": "r²SCAN", "program": "dft", "energy_above_hull_meV_per_atom": 50, "magnetic_order": "none"}, "notes_on_the_results": {"notes": ["The gradients are for atoms at rest. Vzz is the tensor's principal value of largest size, in 10²¹ V/m², and η its asymmetry. C_Q is the size of eQVzz/h, for ⁶⁹Ga, which has spin 3/2 and Q = +171 mb (Stone, IAEA, INDC(NDS)-0833, 2021). A site's number counts its element's sites in the structure's order. None is given as a value, since a gradient at Ga didn't settle.", "At Ga1, Vzz = −2.13 along c and η = 0.06, so ⁶⁹Ga has C_Q = 8.79 MHz and its NQR line at 4.40 MHz.", "The gradient at Ga2 didn't settle, since its Vzz of about −0.49 changes by 0.38 on a coarser mesh of k-points.", "The gradient at Ga3 didn't settle, since its Vzz of about +0.19 changes by 0.14 on a coarser mesh of k-points.", "By Löwdin's projections, Ga1's p orbital along the axis of Vzz holds 0.94 electrons, and the two across it 0.77 each on average. These counts move charge from anions to cations, so they compare only between sites with like neighbours, and to about 0.03 electron. In our tests an imbalance of under 0.2 electron followed the gradient poorly.", "Vzz at other sites: Ca1 −0.09, Ca2 −0.32, Ag −1.88. Vzz at Ca1 and Ag is unsure, since it changes much with the k-points.", "At another element's site that isn't called unsure, a coarser mesh of k-points may change the gradient by up to a quarter, or by 0.04 × 10²¹ V/m² where it is small."]}, "run_times": {"this_property": ["r²SCAN single point with electric field gradients, 2 runs (12 atoms): 13 s (320 k-points) and 18 s (648 k-points) on 16 vCPUs (AMD EPYC).", "r²SCAN single point (12 atoms, 320 k-points): 16 s on 16 vCPUs (AMD EPYC).", "Together these used 13 vCPU-minutes."]}}